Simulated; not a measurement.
{"formula": "Bi2Te2S", "space_group": "P2_1/m", "property": "refractive index and optical absorption", "method": {"name": "r²SCAN with spin–orbit coupling, by independent particles, with the shift that would give HSE06's gap without the coupling, and without excitons, local fields or phonons", "program": "dft", "known_error": "In our tests it missed 15 measured gaps of compounds of Tl, Pb or Bi by 0.4 eV on average, mostly too low, and eight refractive indices were 4% too high."}, "notes": ["Each transition is smeared by 0.1 eV, which limits how well an onset is placed.", "The remaining notes are on the crystal's structure and ground state.", "The ground state's two gaps alone don't show whether spin–orbit coupling has inverted the bands.", "Without spin–orbit coupling, the gap in r²SCAN+rVV10 of a compound of Pb, Bi or Po can be far wider than the real one, as it is in PbTe and Bi₂Te₃.", "With spin–orbit coupling a gap in r²SCAN+rVV10 is usually too narrow, unless the bands are inverted, so it needn't be nearer the real one than the gap without."], "values": {"refractive_index_at_long_wavelengths": 5.63, "electronic_permittivity": 31.7, "refractive_index_at_589_nm": 3.89, "refractive_index_at_589_nm_by_polarisation": {"at 3° from a": 3.0, "along b": 4.2, "nearly perpendicular to the ab plane": 4.77}, "birefringence_at_long_wavelengths": 2.425, "birefringence_at_589_nm": 1.769, "abbe_number": null, "onset_of_direct_absorption_at_1_per_μm_eV": 0.54, "onset_above_band_gap_eV": 0.26, "onset_of_direct_absorption_at_10_per_μm_eV": 0.77, "direct_absorption_at_589_nm_per_μm": 58, "efficiency_of_an_ideal_solar_cell_0.5_μm_thick_by_direct_absorption_percent": 3.8}, "structure": {"cell": {"a": 6.237, "b": 4.355, "c": 12.187, "beta": 101.94}, "sites": [["Bi", "2e", 0.0998, 0.25, 0.1448], ["Bi", "2e", 0.2817, 0.25, 0.5925], ["Te", "2e", 0.6317, 0.25, 0.2312], ["Te", "2e", 0.8039, 0.25, 0.6124], ["S", "2e", 0.7722, 0.25, 0.9571]], "relaxed_in": "r²SCAN+rVV10", "starting_structure": "a calculated one from the Alexandria database"}, "ground_state": {"method": "r²SCAN+rVV10", "program": "dft", "energy_above_hull_meV_per_atom": 95, "magnetic_order": "none"}, "notes_on_the_results": {"notes": ["Every transition is moved up by 0.20 eV, which without the coupling would make the least direct gap 0.94 eV, as in HSE06. The coupling narrows r²SCAN's least direct gap by 0.40 eV, to 0.34 eV, which the shift makes 0.54 eV. It narrows r²SCAN's band gap by 0.33 eV, and the same change turns the 0.60 eV in HSE06 into 0.28 eV.", "The polarisations' onsets lie close together: their spread, from where one reaches 1 per μm to where all do, is 0.04 eV.", "Up to 8 eV, the mean ε₂, smoothed, has a peak of 32 at 1.2 eV.", "Light of 589 nm lies above the direct gap, so the index there is the real part of a complex one, which we haven't tested and which can change fast with the wavelength. The mean index doesn't rise from 656 nm to 486, where it is 3.94 and 3.21, so it has no Abbe number.", "Sunlight (AM1.5G) offers 69.0 mA/cm² above the band gap of 0.28 eV, of which a film 500 nm thick on a mirror, with no reflection at its front, absorbs 65.2 by direct transitions. With only the radiative loss of a perfect absorber with that gap, a film's efficiency would be 3.8%.", "Without the coupling, by the same functional and shift, absorption would reach 1 per μm at 0.94 eV, which is 0.34 eV above its band gap of 0.60 eV; the spread between polarisations would be 0.22 eV; at 589 nm the absorption would be 50 per μm and the index 4.11; a film's efficiency would be 15.5%.", "HSE06's own gap with the coupling is 0.17 eV, where this spectrum takes 0.28.", "The remaining notes are on the crystal's structure and ground state.", "Started from a learned potential's guess instead, DFT relaxes the crystal into another form, with space group P2_1/m and 34.35 Å³ per atom, which is 41 meV per atom lower.", "The crystal lies 95 meV per atom above another structure of this formula, a measured one (COD 9012420) in space group R-3m."]}, "run_times": {"this_property": ["r²SCAN single point, 2 runs (10 atoms): 9 s (36 k-points) and 19 s (120 k-points) on 4 vCPUs (AMD EPYC).", "r²SCAN single point with band energies, 3 runs (10 atoms, 80 k-points): from 9 s (bands at 53 k-points) to 12 s (bands at 128 k-points) on 16 vCPUs (AMD EPYC), summing to 31 s.", "r²SCAN single point with band energies, 2 runs (10 atoms, 80 k-points, bands at 34 k-points): 17 s each on 4 vCPUs (AMD EPYC).", "HSE06 single point with band energies (10 atoms, 50 k-points, bands at 12 k-points): 31 s on 16 vCPUs (AMD EPYC).", "r²SCAN+SOC single point with band energies (10 atoms, 50 k-points, with a search for the band edges over many further k-points): 22 s on 16 vCPUs (AMD EPYC).", "r²SCAN+SOC ground state and band symmetries (10 atoms, 48 k-points): 70 s on 16 vCPUs (AMD EPYC).", "r²SCAN+SOC single point with independent-particle optics (10 atoms, 96 k-points, 768-point k-mesh for the optics, 114 empty bands): 31 min on 16 vCPUs (AMD EPYC).", "r²SCAN single point with independent-particle optics (10 atoms, 96 k-points, 768-point k-mesh for the optics, 57 empty bands): 2.2 min on 16 vCPUs (AMD EPYC).", "r²SCAN single point with independent-particle optics (10 atoms, 96 k-points, 57 empty bands): 21 min on 4 vCPUs (AMD EPYC).", "Together these used 11 vCPU-hours."]}}